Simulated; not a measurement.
{"formula": "NiClF3", "space_group": "P1", "property": "refractive index and optical absorption", "method": {"name": "r²SCAN+U+rVV10 by independent particles, moved to HSE06's gap, without excitons, local fields, phonons or spin–orbit coupling", "program": "dft", "known_error": "We have no test on magnets, and in our tests on 54 other crystals with direct gaps over 1.2 eV, it missed the refractive index measured below the gap by 3% on average."}, "notes": ["HSE06 can hold up moments and open a false gap in a compound that is really a metal, as many with one d electron or a mixed valence are.", "The onsets share the error of HSE06's gap. In our tests on 44 magnetic insulators of 3d metals, HSE06 missed the measured gap, mostly an edge of absorption, by 0.7 eV on average, and was usually too wide.", "The remaining notes are on the crystal's structure and ground state.", "In our tests on five chlorides and bromides, the gap in r²SCAN with a U was up to 1.5 eV too narrow. We have tested no fluoride, whose gap may be several eV too narrow.", "r²SCAN+U+rVV10 can choose the wrong magnetic order, or give one to a crystal that really has none."], "caution": "Some of these results are doubtful; see the notes after them.", "structure": {"cell": {"a": 5.021, "b": 5.067, "c": 7.253, "alpha": 83.2, "beta": 81.82, "gamma": 61.09}, "sites": [["Ni", "1a", 0, 0, 0], ["Ni", "1a", 0.329, 0.336, 0.0026], ["Cl", "1a", 0.623, 0.5278, 0.4192], ["Cl", "1a", 0.6526, 0.7855, 0.5861], ["F", "1a", -0.0066, 0.681, 0.1395], ["F", "1a", 0.0417, 0.2983, 0.8575], ["F", "1a", 0.2634, 0.0127, 0.1428], ["F", "1a", 0.3406, 0.6674, 0.852], ["F", "1a", 0.6375, 0.2849, 0.158], ["F", "1a", 0.7077, 0.0335, 0.8592]], "relaxed_in": "r²SCAN+U+rVV10 (U = 2.4 eV on Ni)", "starting_structure": "a calculated one from the Alexandria database"}, "values": {"refractive_index_at_long_wavelengths": 2.35, "electronic_permittivity": 5.81, "refractive_index_at_589_nm": 1.2, "refractive_index_at_589_nm_by_polarisation": {"at 31° from c": 0.57, "at 36° from b": 1.41, "at 59° from b": 1.63}, "birefringence_at_long_wavelengths": 1.313, "birefringence_at_589_nm": 1.059, "abbe_number": null, "onset_of_direct_absorption_at_1_per_μm_eV": 1.07, "onset_above_band_gap_eV": 0.04, "onset_of_direct_absorption_at_10_per_μm_eV": 1.07, "direct_absorption_at_589_nm_per_μm": 16, "efficiency_of_an_ideal_solar_cell_0.5_μm_thick_by_direct_absorption_percent": 30.5}, "ground_state": {"method": "r²SCAN+U+rVV10", "program": "dft", "energy_above_hull_meV_per_atom": 124, "magnetic_order": "antiferromagnetic"}, "notes_on_the_results": {"notes": ["Every transition is moved up by 0.58 eV, which makes the least direct gap 1.07 eV, as in HSE06. The band gap in HSE06 is 1.03 eV, and without phonons nothing is absorbed between the two.", "The transition across r²SCAN+U+rVV10's least direct gap is weak: its Kane energy 2|p|²/m is 0.11 eV, as a mean over polarisations. No transition at that point up to 3.0 eV higher has a mean Kane energy of 1 eV. But absorption is strong just above that gap, so the transition across the least direct gap doesn't describe the edge.", "Up to 8 eV, the mean ε₂, smoothed by 0.1 eV, has 5 peaks, of which the lowest in energy and the most prominent are 12 at 1.1 eV, 1.6 at 2.0 eV, 1.8 at 4.6 eV and 2.0 at 5.9 eV.", "Light of 589 nm lies above the direct gap, so the index there is the real part of a complex one, which we haven't tested and which can change fast with the wavelength. The mean index rises by 0.0379 from 656 to 486 nm, for an Abbe number of 5.1, which doesn't count, since the crystal absorbs at or near those wavelengths.", "The mean indices, the absorption, its onsets and the efficiency are from n and k averaged over the three principal polarisations, whose permittivities are the eigenvalues of the complex tensor. The electronic permittivity is the mean of those eigenvalues in the static limit, and so needn't be the mean index squared. At 589 nm the three polarisations have indices of 0.57, 1.42 and 1.62, and coefficients 4πk/λ of 26, 17 and 3.7 per μm. Where the polarisations differ much, a real film or powder can be far from their mean, depending on its grains' size and orientation. Strong transitions at lower photon energies push at least one polarisation's ε₁ near or below zero there. Local fields and those transitions' lifetimes would move and weaken that resonance, so the values at this wavelength are only rough.", "Sunlight (AM1.5G) offers 46.7 mA/cm² above the band gap of 1.03 eV, of which a film 500 nm thick on a mirror, with no reflection at its front, absorbs 45.0. With only the radiative loss of a perfect absorber with that gap, a film's efficiency would be 30.5%. That is as uncertain as the absorption near the edge.", "The shift exceeds the gap that it corrects, so the strength of the absorption near the edge is uncertain. Where that absorption is strong, the index is uncertain too, even at long wavelengths. In a magnet one shift for all transitions is crude, and those within an ion's own shell, which colour many such crystals, are missing. Local fields would lower the index and the absorption most for light polarised perpendicular to its layers. In our tests on four layered semiconductors, that index less the one within the layers was 0.2 to 0.6 too high, so a large birefringence may be half the real one, and a small one many times too small or of the wrong sign."]}, "run_times": {"this_property": ["HSE06 single point with band energies (20 atoms, 24 k-points, bands at 5 k-points, spin-polarised): 2.8 min on 16 vCPUs (Intel Xeon).", "r²SCAN+U+rVV10 single point with independent-particle optics (20 atoms, 120 k-points, 60-point k-mesh for the optics, 178 bands, k·p interpolation between the k-points, spin-polarised): 2.3 min on 16 vCPUs (Intel Xeon).", "r²SCAN+U+rVV10 single point with independent-particle optics (20 atoms, 120 k-points, 1 k-point for the optics, 44 empty bands, spin-polarised): 8.3 min on 16 vCPUs (Intel Xeon).", "Together these used 3.6 vCPU-hours."]}}